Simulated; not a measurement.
{"series": "A molecule breaks one of a surface atom's bonds (the etchant: H₂O; the proton's relay: none; the surface: Si(100)-(2×1), with one H on each dimer atom; the site: 1; the atom's end groups at first: (OH); the kind of bond: one to the solid; the earlier steps' gas: H₂O)", "what_changes": "the number of earlier steps on that atom, and where an atom has unlike bonds the one that breaks", "about": "These values are gathered from the members' own records, and the series may have further members that aren't given here. A pair of members is compared in the methods that have both. The methods disagree on it if two put it in opposite orders, each by more than any stated margin, and it's otherwise too close to tell if one is within that margin. Signs are counted likewise. A percentage is null where the mean size is within the margin. Agreement between methods doesn't show that they're right.", "quantities": [{"quantity": "the barrier from the lowest earlier minimum on the surface to the saddle, in eV", "methods_and_checks": ["Plane-wave PAW DFT on slabs in the DFT code, with no zero-point terms. A learned potential proposed the structures, r²SCAN+rVV10 converged them, and any other method is a single point on those. Where 17 saddles from the same search were set against experiments, mostly for small molecules on silicon and metals, r²SCAN+rVV10's energy from the gas was off by 0.38 eV on average (70% of their mean size), and too low in 16. Against seven measured activation energies of eliminations from silanes, halodisilanes and germanes in the gas, r²SCAN+rVV10 with zero-point terms was off by 0.18 eV on average (8%), and missed our mark on the changes between like reactions (0.28 eV off, or about 100% of their mean size). On those molecules ωB97M-V (7%) and CCSD(T) (5%) met our marks. The highest step of one atom's removal didn't predict the measured activation energies of eight whole etches of Si and SiO₂, and missed our mark. Three of those, all by halogens or their atoms, had a stage for which no path to a stable product was found, and the other five were off by 0.8 eV on average (about 80%). RPBE has no dispersion term, so can put a state that dispersion binds, as it does a large adsorbed molecule, far too high. The methods' agreement is therefore also counted without it. A value “on a cluster” is a hybrid's on the slab, corrected to the named method on a cluster that is cut from it, and so isn't independent of that hybrid's."], "members": [{"member": "0, (*Si)₂(*SiH)Si(OH), bond to *SiH (a dimer bond)", "note": "Its own record lists a doubt.", "r²SCAN+rVV10": 1.39, "CCSD(T) on a cluster": 1.49, "HSE06-D3(BJ)": 1.39, "rev-vdW-DF2": 1.34, "RPBE": 1.56, "ωB97M-V": 1.38}, {"member": "1, (*Si)₂Si(OH)₂, bond to *Si (a back bond)", "note": "Its own record lists a doubt.", "r²SCAN+rVV10": 1.32, "CCSD(T) on a cluster": 1.52, "HSE06-D3(BJ)": 1.31, "rev-vdW-DF2": 1.33, "RPBE": 1.51, "ωB97M-V": 1.41}, {"member": "2, (*Si)Si(OH)₃, bond to *Si (a back bond)", "note": "Its own record lists a doubt. Earlier steps left its group in a pit, and the value includes the relief of any strain there.", "r²SCAN+rVV10": 1.38, "CCSD(T) on a cluster": 1.59, "HSE06-D3(BJ)": 1.39, "rev-vdW-DF2": 1.39, "RPBE": 1.43, "ωB97M-V": 1.51}], "agreement": {"margin": 0.03, "all methods but CCSD(T) on a cluster and RPBE": {"on_each_member's_sign": {"agree": 3, "disagree": 0}, "on_each_pair's_order": {"agree": 1, "disagree": 0, "too_close_to_tell": 2}}, "all methods": {"on_each_member's_sign": {"agree": 3, "disagree": 0}, "on_each_pair's_order": {"agree": 0, "disagree": 2, "too_close_to_tell": 1}}, "HSE06-D3(BJ) against r²SCAN+rVV10": {"on_each_member's_sign": {"agree": 3, "disagree": 0}, "on_each_pair's_order": {"agree": 2, "disagree": 0, "too_close_to_tell": 1}, "mean_difference": 0.0, "mean_absolute_difference_as_percent_of_the_mean_size": 0.5, "mean_absolute_difference_in_changes_between_members_as_percent_of_their_mean_size": 28.6}, "rev-vdW-DF2 against r²SCAN+rVV10": {"on_each_member's_sign": {"agree": 3, "disagree": 0}, "on_each_pair's_order": {"agree": 1, "disagree": 0, "too_close_to_tell": 2}, "mean_difference": -0.01, "mean_absolute_difference_as_percent_of_the_mean_size": 1.7, "mean_absolute_difference_in_changes_between_members_as_percent_of_their_mean_size": 85.7}, "ωB97M-V against r²SCAN+rVV10": {"on_each_member's_sign": {"agree": 3, "disagree": 0}, "on_each_pair's_order": {"agree": 1, "disagree": 0, "too_close_to_tell": 2}, "mean_difference": 0.07, "mean_absolute_difference_as_percent_of_the_mean_size": 5.6, "mean_absolute_difference_in_changes_between_members_as_percent_of_their_mean_size": 200.0}, "CCSD(T) on a cluster against r²SCAN+rVV10": {"on_each_member's_sign": {"agree": 3, "disagree": 0}, "on_each_pair's_order": {"agree": 1, "disagree": 0, "too_close_to_tell": 2}, "mean_difference": 0.17, "mean_absolute_difference_as_percent_of_the_mean_size": 12.5, "mean_absolute_difference_in_changes_between_members_as_percent_of_their_mean_size": 157.1}, "RPBE against r²SCAN+rVV10": {"on_each_member's_sign": {"agree": 3, "disagree": 0}, "on_each_pair's_order": {"agree": 1, "disagree": 1, "too_close_to_tell": 1}, "mean_difference": 0.137, "mean_absolute_difference_as_percent_of_the_mean_size": 10.0, "mean_absolute_difference_in_changes_between_members_as_percent_of_their_mean_size": 200.0}}}, {"quantity": "the largest rise on the whole way from the reactants to the products, any desorption included, in eV", "methods_and_checks": ["Plane-wave PAW DFT on slabs in the DFT code, with no zero-point terms. A learned potential proposed the structures, r²SCAN+rVV10 converged them, and any other method is a single point on those. Where 17 saddles from the same search were set against experiments, mostly for small molecules on silicon and metals, r²SCAN+rVV10's energy from the gas was off by 0.38 eV on average (70% of their mean size), and too low in 16. Against seven measured activation energies of eliminations from silanes, halodisilanes and germanes in the gas, r²SCAN+rVV10 with zero-point terms was off by 0.18 eV on average (8%), and missed our mark on the changes between like reactions (0.28 eV off, or about 100% of their mean size). On those molecules ωB97M-V (7%) and CCSD(T) (5%) met our marks. The highest step of one atom's removal didn't predict the measured activation energies of eight whole etches of Si and SiO₂, and missed our mark. Three of those, all by halogens or their atoms, had a stage for which no path to a stable product was found, and the other five were off by 0.8 eV on average (about 80%). RPBE has no dispersion term, so can put a state that dispersion binds, as it does a large adsorbed molecule, far too high. The methods' agreement is therefore also counted without it. A value “on a cluster” is a hybrid's on the slab, corrected to the named method on a cluster that is cut from it, and so isn't independent of that hybrid's."], "members": [{"member": "0, (*Si)₂(*SiH)Si(OH), bond to *SiH (a dimer bond)", "note": "Its own record lists a doubt.", "r²SCAN+rVV10": 1.39, "CCSD(T) on a cluster": 1.49, "HSE06-D3(BJ)": 1.39, "rev-vdW-DF2": 1.34, "RPBE": 1.56, "ωB97M-V": 1.38}, {"member": "1, (*Si)₂Si(OH)₂, bond to *Si (a back bond)", "note": "Its own record lists a doubt.", "r²SCAN+rVV10": 1.32, "CCSD(T) on a cluster": 1.52, "HSE06-D3(BJ)": 1.31, "rev-vdW-DF2": 1.33, "RPBE": 1.51, "ωB97M-V": 1.41}, {"member": "2, (*Si)Si(OH)₃, bond to *Si (a back bond)", "note": "Its own record lists a doubt. Earlier steps left its group in a pit, and the value includes the relief of any strain there.", "r²SCAN+rVV10": 1.38, "CCSD(T) on a cluster": 1.59, "HSE06-D3(BJ)": 1.39, "rev-vdW-DF2": 1.39, "RPBE": 1.43, "ωB97M-V": 1.51}], "agreement": {"margin": 0.03, "all methods but CCSD(T) on a cluster and RPBE": {"on_each_member's_sign": {"agree": 3, "disagree": 0}, "on_each_pair's_order": {"agree": 1, "disagree": 0, "too_close_to_tell": 2}}, "all methods": {"on_each_member's_sign": {"agree": 3, "disagree": 0}, "on_each_pair's_order": {"agree": 0, "disagree": 2, "too_close_to_tell": 1}}, "HSE06-D3(BJ) against r²SCAN+rVV10": {"on_each_member's_sign": {"agree": 3, "disagree": 0}, "on_each_pair's_order": {"agree": 2, "disagree": 0, "too_close_to_tell": 1}, "mean_difference": 0.0, "mean_absolute_difference_as_percent_of_the_mean_size": 0.5, "mean_absolute_difference_in_changes_between_members_as_percent_of_their_mean_size": 28.6}, "rev-vdW-DF2 against r²SCAN+rVV10": {"on_each_member's_sign": {"agree": 3, "disagree": 0}, "on_each_pair's_order": {"agree": 1, "disagree": 0, "too_close_to_tell": 2}, "mean_difference": -0.01, "mean_absolute_difference_as_percent_of_the_mean_size": 1.7, "mean_absolute_difference_in_changes_between_members_as_percent_of_their_mean_size": 85.7}, "ωB97M-V against r²SCAN+rVV10": {"on_each_member's_sign": {"agree": 3, "disagree": 0}, "on_each_pair's_order": {"agree": 1, "disagree": 0, "too_close_to_tell": 2}, "mean_difference": 0.07, "mean_absolute_difference_as_percent_of_the_mean_size": 5.6, "mean_absolute_difference_in_changes_between_members_as_percent_of_their_mean_size": 200.0}, "CCSD(T) on a cluster against r²SCAN+rVV10": {"on_each_member's_sign": {"agree": 3, "disagree": 0}, "on_each_pair's_order": {"agree": 1, "disagree": 0, "too_close_to_tell": 2}, "mean_difference": 0.17, "mean_absolute_difference_as_percent_of_the_mean_size": 12.5, "mean_absolute_difference_in_changes_between_members_as_percent_of_their_mean_size": 157.1}, "RPBE against r²SCAN+rVV10": {"on_each_member's_sign": {"agree": 3, "disagree": 0}, "on_each_pair's_order": {"agree": 1, "disagree": 1, "too_close_to_tell": 1}, "mean_difference": 0.137, "mean_absolute_difference_as_percent_of_the_mean_size": 10.0, "mean_absolute_difference_in_changes_between_members_as_percent_of_their_mean_size": 200.0}}}, {"quantity": "the saddle's energy from the gas, in eV", "methods_and_checks": ["Plane-wave PAW DFT on slabs in the DFT code, with no zero-point terms. A learned potential proposed the structures, r²SCAN+rVV10 converged them, and any other method is a single point on those. Where 17 saddles from the same search were set against experiments, mostly for small molecules on silicon and metals, r²SCAN+rVV10's energy from the gas was off by 0.38 eV on average (70% of their mean size), and too low in 16. Against seven measured activation energies of eliminations from silanes, halodisilanes and germanes in the gas, r²SCAN+rVV10 with zero-point terms was off by 0.18 eV on average (8%), and missed our mark on the changes between like reactions (0.28 eV off, or about 100% of their mean size). On those molecules ωB97M-V (7%) and CCSD(T) (5%) met our marks. The highest step of one atom's removal didn't predict the measured activation energies of eight whole etches of Si and SiO₂, and missed our mark. Three of those, all by halogens or their atoms, had a stage for which no path to a stable product was found, and the other five were off by 0.8 eV on average (about 80%). RPBE has no dispersion term, so can put a state that dispersion binds, as it does a large adsorbed molecule, far too high. The methods' agreement is therefore also counted without it. A value “on a cluster” is a hybrid's on the slab, corrected to the named method on a cluster that is cut from it, and so isn't independent of that hybrid's."], "members": [{"member": "0, (*Si)₂(*SiH)Si(OH), bond to *SiH (a dimer bond)", "note": "Its own record lists a doubt.", "r²SCAN+rVV10": 0.89, "CCSD(T) on a cluster": 1.04, "HSE06-D3(BJ)": 0.92, "rev-vdW-DF2": 0.88, "RPBE": 1.42, "ωB97M-V": 0.92}, {"member": "1, (*Si)₂Si(OH)₂, bond to *Si (a back bond)", "note": "Its own record lists a doubt.", "r²SCAN+rVV10": 0.82, "CCSD(T) on a cluster": 1.07, "HSE06-D3(BJ)": 0.85, "rev-vdW-DF2": 0.87, "RPBE": 1.32, "ωB97M-V": 0.94}, {"member": "2, (*Si)Si(OH)₃, bond to *Si (a back bond)", "note": "Its own record lists a doubt. Earlier steps left its group in a pit, and the value includes the relief of any strain there.", "r²SCAN+rVV10": 0.91, "CCSD(T) on a cluster": 1.17, "HSE06-D3(BJ)": 0.96, "rev-vdW-DF2": 0.98, "RPBE": 1.27, "ωB97M-V": 1.07}], "agreement": {"margin": 0.03, "all methods but CCSD(T) on a cluster and RPBE": {"on_each_member's_sign": {"agree": 3, "disagree": 0}, "on_each_pair's_order": {"agree": 1, "disagree": 0, "too_close_to_tell": 2}}, "all methods": {"on_each_member's_sign": {"agree": 3, "disagree": 0}, "on_each_pair's_order": {"agree": 0, "disagree": 2, "too_close_to_tell": 1}}, "HSE06-D3(BJ) against r²SCAN+rVV10": {"on_each_member's_sign": {"agree": 3, "disagree": 0}, "on_each_pair's_order": {"agree": 2, "disagree": 0, "too_close_to_tell": 1}, "mean_difference": 0.0367, "mean_absolute_difference_as_percent_of_the_mean_size": 4.2, "mean_absolute_difference_in_changes_between_members_as_percent_of_their_mean_size": 22.2}, "rev-vdW-DF2 against r²SCAN+rVV10": {"on_each_member's_sign": {"agree": 3, "disagree": 0}, "on_each_pair's_order": {"agree": 1, "disagree": 0, "too_close_to_tell": 2}, "mean_difference": 0.0367, "mean_absolute_difference_as_percent_of_the_mean_size": 5.0, "mean_absolute_difference_in_changes_between_members_as_percent_of_their_mean_size": 88.9}, "ωB97M-V against r²SCAN+rVV10": {"on_each_member's_sign": {"agree": 3, "disagree": 0}, "on_each_pair's_order": {"agree": 1, "disagree": 0, "too_close_to_tell": 2}, "mean_difference": 0.103, "mean_absolute_difference_as_percent_of_the_mean_size": 11.8, "mean_absolute_difference_in_changes_between_members_as_percent_of_their_mean_size": 144.4}, "CCSD(T) on a cluster against r²SCAN+rVV10": {"on_each_member's_sign": {"agree": 3, "disagree": 0}, "on_each_pair's_order": {"agree": 1, "disagree": 0, "too_close_to_tell": 2}, "mean_difference": 0.22, "mean_absolute_difference_as_percent_of_the_mean_size": 25.2, "mean_absolute_difference_in_changes_between_members_as_percent_of_their_mean_size": 122.2}, "RPBE against r²SCAN+rVV10": {"on_each_member's_sign": {"agree": 3, "disagree": 0}, "on_each_pair's_order": {"agree": 1, "disagree": 1, "too_close_to_tell": 1}, "mean_difference": 0.463, "mean_absolute_difference_as_percent_of_the_mean_size": 53.1, "mean_absolute_difference_in_changes_between_members_as_percent_of_their_mean_size": 188.9}}}, {"quantity": "the adsorption energy, in eV", "methods_and_checks": ["Plane-wave PAW DFT on slabs in the DFT code, with no zero-point terms. A learned potential proposed the structures, r²SCAN+rVV10 converged them, and any other method is a single point on those. Where 17 saddles from the same search were set against experiments, mostly for small molecules on silicon and metals, r²SCAN+rVV10's energy from the gas was off by 0.38 eV on average (70% of their mean size), and too low in 16. Against seven measured activation energies of eliminations from silanes, halodisilanes and germanes in the gas, r²SCAN+rVV10 with zero-point terms was off by 0.18 eV on average (8%), and missed our mark on the changes between like reactions (0.28 eV off, or about 100% of their mean size). On those molecules ωB97M-V (7%) and CCSD(T) (5%) met our marks. The highest step of one atom's removal didn't predict the measured activation energies of eight whole etches of Si and SiO₂, and missed our mark. Three of those, all by halogens or their atoms, had a stage for which no path to a stable product was found, and the other five were off by 0.8 eV on average (about 80%). RPBE has no dispersion term, so can put a state that dispersion binds, as it does a large adsorbed molecule, far too high. The methods' agreement is therefore also counted without it. A value “on a cluster” is a hybrid's on the slab, corrected to the named method on a cluster that is cut from it, and so isn't independent of that hybrid's."], "members": [{"member": "0, (*Si)₂(*SiH)Si(OH), bond to *SiH (a dimer bond)", "note": "Its own record lists a doubt.", "r²SCAN+rVV10": -0.5, "CCSD(T) on a cluster": -0.45, "HSE06-D3(BJ)": -0.48, "rev-vdW-DF2": -0.45, "RPBE": -0.13, "ωB97M-V": -0.46}, {"member": "1, (*Si)₂Si(OH)₂, bond to *Si (a back bond)", "note": "Its own record lists a doubt.", "r²SCAN+rVV10": -0.5, "CCSD(T) on a cluster": -0.45, "HSE06-D3(BJ)": -0.47, "rev-vdW-DF2": -0.46, "RPBE": -0.19, "ωB97M-V": -0.46}, {"member": "2, (*Si)Si(OH)₃, bond to *Si (a back bond)", "note": "Its own record lists a doubt. Earlier steps left its group in a pit, and the value includes the relief of any strain there.", "r²SCAN+rVV10": -0.47, "CCSD(T) on a cluster": -0.42, "HSE06-D3(BJ)": -0.42, "rev-vdW-DF2": -0.42, "RPBE": -0.16, "ωB97M-V": -0.43}], "agreement": {"margin": 0.03, "all methods but CCSD(T) on a cluster and RPBE": {"on_each_member's_sign": {"agree": 3, "disagree": 0}, "on_each_pair's_order": {"agree": 0, "disagree": 0, "too_close_to_tell": 3}}, "all methods": {"on_each_member's_sign": {"agree": 3, "disagree": 0}, "on_each_pair's_order": {"agree": 0, "disagree": 0, "too_close_to_tell": 3}}, "HSE06-D3(BJ) against r²SCAN+rVV10": {"on_each_member's_sign": {"agree": 3, "disagree": 0}, "on_each_pair's_order": {"agree": 0, "disagree": 0, "too_close_to_tell": 3}, "mean_difference": 0.0333, "mean_absolute_difference_as_percent_of_the_mean_size": 6.8, "mean_absolute_difference_in_changes_between_members_as_percent_of_their_mean_size": null}, "rev-vdW-DF2 against r²SCAN+rVV10": {"on_each_member's_sign": {"agree": 3, "disagree": 0}, "on_each_pair's_order": {"agree": 0, "disagree": 0, "too_close_to_tell": 3}, "mean_difference": 0.0467, "mean_absolute_difference_as_percent_of_the_mean_size": 9.5, "mean_absolute_difference_in_changes_between_members_as_percent_of_their_mean_size": null}, "ωB97M-V against r²SCAN+rVV10": {"on_each_member's_sign": {"agree": 3, "disagree": 0}, "on_each_pair's_order": {"agree": 0, "disagree": 0, "too_close_to_tell": 3}, "mean_difference": 0.04, "mean_absolute_difference_as_percent_of_the_mean_size": 8.2, "mean_absolute_difference_in_changes_between_members_as_percent_of_their_mean_size": null}, "CCSD(T) on a cluster against r²SCAN+rVV10": {"on_each_member's_sign": {"agree": 3, "disagree": 0}, "on_each_pair's_order": {"agree": 0, "disagree": 0, "too_close_to_tell": 3}, "mean_difference": 0.05, "mean_absolute_difference_as_percent_of_the_mean_size": 10.2, "mean_absolute_difference_in_changes_between_members_as_percent_of_their_mean_size": null}, "RPBE against r²SCAN+rVV10": {"on_each_member's_sign": {"agree": 3, "disagree": 0}, "on_each_pair's_order": {"agree": 0, "disagree": 0, "too_close_to_tell": 3}, "mean_difference": 0.33, "mean_absolute_difference_as_percent_of_the_mean_size": 67.3, "mean_absolute_difference_in_changes_between_members_as_percent_of_their_mean_size": null}}}, {"quantity": "the reaction energy, in eV", "methods_and_checks": ["Plane-wave PAW DFT on slabs in the DFT code, with no zero-point terms. A learned potential proposed the structures, r²SCAN+rVV10 converged them, and any other method is a single point on those. Where 17 saddles from the same search were set against experiments, mostly for small molecules on silicon and metals, r²SCAN+rVV10's energy from the gas was off by 0.38 eV on average (70% of their mean size), and too low in 16. Against seven measured activation energies of eliminations from silanes, halodisilanes and germanes in the gas, r²SCAN+rVV10 with zero-point terms was off by 0.18 eV on average (8%), and missed our mark on the changes between like reactions (0.28 eV off, or about 100% of their mean size). On those molecules ωB97M-V (7%) and CCSD(T) (5%) met our marks. The highest step of one atom's removal didn't predict the measured activation energies of eight whole etches of Si and SiO₂, and missed our mark. Three of those, all by halogens or their atoms, had a stage for which no path to a stable product was found, and the other five were off by 0.8 eV on average (about 80%). RPBE has no dispersion term, so can put a state that dispersion binds, as it does a large adsorbed molecule, far too high. The methods' agreement is therefore also counted without it. A value “on a cluster” is a hybrid's on the slab, corrected to the named method on a cluster that is cut from it, and so isn't independent of that hybrid's."], "members": [{"member": "0, (*Si)₂(*SiH)Si(OH), bond to *SiH (a dimer bond)", "note": "Its own record lists a doubt.", "r²SCAN+rVV10": -1.12, "CCSD(T) on a cluster": -1.16, "HSE06-D3(BJ)": -0.98, "rev-vdW-DF2": -0.99, "RPBE": -0.39, "ωB97M-V": -1.23}, {"member": "1, (*Si)₂Si(OH)₂, bond to *Si (a back bond)", "note": "Its own record lists a doubt.", "r²SCAN+rVV10": -0.91, "CCSD(T) on a cluster": -0.91, "HSE06-D3(BJ)": -0.73, "rev-vdW-DF2": -0.77, "RPBE": -0.3, "ωB97M-V": -0.99}, {"member": "2, (*Si)Si(OH)₃, bond to *Si (a back bond)", "note": "Its own record lists a doubt. Earlier steps left its group in a pit, and the value includes the relief of any strain there.", "r²SCAN+rVV10": -1.1, "CCSD(T) on a cluster": -1.1, "HSE06-D3(BJ)": -0.88, "rev-vdW-DF2": -0.99, "RPBE": -1.63, "ωB97M-V": -1.09}], "agreement": {"margin": 0.03, "all methods but CCSD(T) on a cluster and RPBE": {"on_each_member's_sign": {"agree": 3, "disagree": 0}, "on_each_pair's_order": {"agree": 2, "disagree": 0, "too_close_to_tell": 1}}, "all methods": {"on_each_member's_sign": {"agree": 3, "disagree": 0}, "on_each_pair's_order": {"agree": 2, "disagree": 1}}, "HSE06-D3(BJ) against r²SCAN+rVV10": {"on_each_member's_sign": {"agree": 3, "disagree": 0}, "on_each_pair's_order": {"agree": 2, "disagree": 0, "too_close_to_tell": 1}, "mean_difference": 0.18, "mean_absolute_difference_as_percent_of_the_mean_size": 17.3, "mean_absolute_difference_in_changes_between_members_as_percent_of_their_mean_size": 38.1}, "rev-vdW-DF2 against r²SCAN+rVV10": {"on_each_member's_sign": {"agree": 3, "disagree": 0}, "on_each_pair's_order": {"agree": 2, "disagree": 0, "too_close_to_tell": 1}, "mean_difference": 0.127, "mean_absolute_difference_as_percent_of_the_mean_size": 12.1, "mean_absolute_difference_in_changes_between_members_as_percent_of_their_mean_size": 14.3}, "ωB97M-V against r²SCAN+rVV10": {"on_each_member's_sign": {"agree": 3, "disagree": 0}, "on_each_pair's_order": {"agree": 2, "disagree": 0, "too_close_to_tell": 1}, "mean_difference": -0.06, "mean_absolute_difference_as_percent_of_the_mean_size": 6.4, "mean_absolute_difference_in_changes_between_members_as_percent_of_their_mean_size": 57.1}, "CCSD(T) on a cluster against r²SCAN+rVV10": {"on_each_member's_sign": {"agree": 3, "disagree": 0}, "on_each_pair's_order": {"agree": 2, "disagree": 0, "too_close_to_tell": 1}, "mean_difference": -0.0133, "mean_absolute_difference_as_percent_of_the_mean_size": 1.3, "mean_absolute_difference_in_changes_between_members_as_percent_of_their_mean_size": 19.0}, "RPBE against r²SCAN+rVV10": {"on_each_member's_sign": {"agree": 3, "disagree": 0}, "on_each_pair's_order": {"agree": 2, "disagree": 0, "too_close_to_tell": 1}, "mean_difference": 0.27, "mean_absolute_difference_as_percent_of_the_mean_size": 59.7, "mean_absolute_difference_in_changes_between_members_as_percent_of_their_mean_size": 600.0}}}]}